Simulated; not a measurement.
{"formula": "LaCo2Si", "space_group": "Cmcm", "property": "magnetic moments under pressure", "method": {"name": "r²SCAN, from cells of slightly less and more volume with the shape and atoms relaxed, at 0 K", "program": "dft", "known_error": "In our tests of r²SCAN on three strongly magnetic metals, the net moment's fall with pressure was within 12% of the measured one in two of them, but three times too small in YFe₂, and in 29 crystals whose d ln m/d ln V was 1 or more, another meta-GGA found no magnetic order in half, and typically differed by a factor of two in the rest."}, "notes": ["The remaining notes are on the crystal's structure and ground state.", "r²SCAN puts the magnetic metals Cr, Fe and Co too low in energy beside many of their compounds, so one that has been made can seem unstable, most of all where that element is among its competing phases.", "r²SCAN can give a metal moments that are too large, or that the real one lacks, and can choose the wrong order."], "structure": {"cell": {"a": 4.138, "b": 16.53, "c": 4.009}, "sites": [["La", "4c", 0, 0.1037, 0.25], ["Co", "4c", 0, 0.4657, 0.25], ["Co", "4c", 0, 0.752, 0.25], ["Si", "4c", 0, 0.3149, 0.25]], "relaxed_in": "r²SCAN", "starting_structure": "a guess, made by putting other elements into a known structure and scaling its cell"}, "values": {"log_moment_slope_with_log_volume": 2.01, "hydrostatic_bulk_modulus_GPa": 103}, "ground_state": {"method": "r²SCAN", "program": "dft", "energy_above_hull_meV_per_atom": 90, "magnetic_order": "ferrimagnetic"}, "notes_on_the_results": {"notes": ["With 2% less and more volume (steps of 0.02 in ln V), and the shape and atoms relaxed, in the same magnetic order, the pressure changes by +2.16 and −1.98 GPa, which is a bulk modulus of 103 GPa. Each 1% of volume changes a by 0.34%, b by 0.33% and c by 0.33%.", "The integral of the spin density's size, which is 0.74 μB per atom, changes by −4.06% when squeezed and by +3.97% when stretched, so d ln m/d ln V is 2.01. The net moment changes by +0.019 and −0.020 μB per formula unit."]}, "run_times": {"this_property": ["r²SCAN relaxation in a fixed cell, 8 runs (8 atoms, 630 k-points, spin-polarised): from 15 s (2 steps) to 61 s (4 steps) on 16 vCPUs, summing to 4.7 min."]}}